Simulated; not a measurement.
{"film": "Pt", "face": "Pt(111)", "precursor": "Pt(acac)2", "co_reactants": ["CH3OH"], "abbreviations": {"Hacac": "acetylacetone (enol), C5H8O2", "acac": "acetylacetonate, C5H7O2"}, "about": "A calculated cycle of thermal atomic layer deposition (ALD), in growth on one face of the film itself, so it says nothing of nucleation on another material. Its values are calculated, and use a measurement only where they say so. The precursor and the process may never have been tried, and volatility wasn't calculated. * marks an adsorbed species, (g) a gas and (s) a solid. Formulas show which atoms are joined, and no multiple bonds.", "caveat": "In rev-vdW-DF2's tests of this slab with Cl, CO and an adatom, a finer k-mesh than the energies' moved an energy of adsorption by up to 0.02 eV (1.5%), a wider cell (where the site was the same) by 0.03 eV (1.7%), and more held layers by 0.04 eV (2.7%), where the percentages are of those energies' mean size.", "series": ["Thermal ALD on Pt(111) with CH3OH, in which the metal's precursor changes", "Thermal ALD on Pt(111) from Pt(acac)2, in which the co-reactant changes", "Thermal ALD from Pt(acac)2 and CH3OH, in which the film or its face changes"], "conditions": "Pt(acac)2 at 10 Pa for 2 s, then CH3OH at 100 Pa for 10 s, each followed by 5 s in vacuum.", "method": {"slab": "The slab was cut from the crystal at rev-vdW-DF2's lattice (a = 3.954 Å), and is 6.8 Å thick, with its lowest 50% of atoms held.", "dft": "Plane-wave PAW DFT in our DFT code. Each adsorbed fragment and each step was calculated alone on a slab about 11 to 14 Å wide. Learned potentials proposed poses and paths, and rev-vdW-DF2 gave the structures and the adsorbates' harmonic vibrations. r²SCAN+rVV10, optB88-vdW and RPBE are single points on those. optB88-vdW is close kin to rev-vdW-DF2, so their agreement shows little. RPBE has no dispersion, and can leave a molecule unbound on those structures, which acts as a false barrier to its landing, so its kinetics means little for bulky precursors.", "network": "The steps were listed by rule: the loss of each ligand, the scissions of small fragments, chosen transfers of H and of ligands, and the ways to volatile products. A step outside that list may be faster. A metal complex or silane that any of our cycles doses is taken only in the pose in which it lands, even where a step makes it on the face. Some have a form that is lower by 0.2 to about 2 eV, so such a step can be far too slow. A larger ligand breaks down only by the one or two routes that a rough search with the learned potential PET-MAD found easiest, and takes H in one order. That choice matters: for one Ru precursor, adding other cycles' carbon fragments cut the growth 7 to 600 times, and the precursor's own deposition thousands of times.", "rates": "Harmonic transition-state theory, on the adsorbates' own modes less a saddle's lowest, with those under 50 cm⁻¹ raised to that, and ideal gases with their full entropy. There's no tunnelling, and equivalent paths count once. Diffusion and a molecule's landing in its adsorbed state are assumed to have no barrier. An atom joins or leaves a solid, with no barrier, as a bare adatom. On a flat face a lone one usually lies well above the solid, so the last ligand may leave more easily at a real step or island. A metal atom can also do so with one of the face's O, as at a kink, and in a further run with one halogen. Either can give etching, which may or may not be real. Where DFT's layers of a compound film's own elements, or of Al or Zn, gather into islands, atoms also pass straight between those and the solids, which can speed etching as well as growth, though a step's values are a lone adatom's. Other atoms first have to leave theirs.", "simulation": "Our own mean-field rate equations, with 15 sites a nm² and nothing fitted to measurements, ran from the clean face for up to 100 cycles. Residues can go on building up for thousands, so even a growth that isn't marked as still changing may later fall, or stop. By-products never return, one with a metal, Si or B but no C or H leaves no faster than its vapour pressure in that functional allows (where it isn't also a reactant, and the calculated solids and 100 Pa of O2 can make it up; RPBE's is often many powers of ten above the others', and can give false etching), and the face keeps its structure. In a cycle, residues stay on top and block the face, and a solid that their chemical potentials favour is only noted. The precursor was also run by itself, on the steps that all its cycles on this face share, and once more with its metal's carbides, nitrides, oxides and phosphides free to grow and one atomic layer of the film within reach. Any carbon of its own can also become graphite, with no barrier, in a third such run, and in no other. In those three its own O, and its N except on a nitride, are crowded as its other fragments are. No other solid has a surface of its own, so the model can miss the growth of an oxide that ends a real window. The cycles ended sooner only where they repeated exactly, or were very slow to integrate. Any others are marked as still changing if their deposit varied by over 5% plus 0.005 atoms a nm² in the last 30, unless they swing. A swing's mean can depend on the time steps. Bare foreign adatoms that are under 1e-20 a site name no solid, unless the face also holds islands of them, or bare carbon chains.", "crowding": "A fragment's binding weakens as in DFT's layers of it, or of one with the same two or more atoms other than H, and steeply beyond the densest, which a small cell can make too sharp for a large ligand. Any other, and NH3, is raised by the layer's spreading pressure times its van der Waals footprint, and if it's volatile by at most its binding. Any attraction in DFT's layers is left out, unless single atoms gather into islands. A gas with a calculated vapour pressure counts as volatile above 1e-4 Pa, a sharp switch that can itself start or stop the growth. Only this cycle's own layers lend their curves, so another cycle on this face may crowd the same fragment differently. A molecule that may lie on top of the layer takes almost no room, so one that evaporates slowly can pile up past a layer. A metal complex's saddle is raised as its reactants are, and any other by the mean of its two sides. There are no hydrogen bonds between unlike species, so NH3 and H2O are hindered too much. In 5678 of our rev-vdW-DF2 calculations of a fragment or a saddle in a layer of another, made after this rule was chosen, the mean rise was 0.52 eV, and 0.80 eV by this rule, whose mean error was 0.50 eV (77% of the rises' mean size). 40% of those layers were of O, CO, Cl or F, and 75% on pure metals. A full layer can jam, since a step's products need their whole size in it, which can give a false lack of growth. Growth can be very sensitive to those sizes: making one residue 7% smaller cut one cycle's a hundredfold, and giving fragments that differ only in H their own sizes, in place of one, moved some onsets by over 200 K, in several functionals alike. The model also assumes that H crowds only H, that bare metal atoms crowd only each other, that a co-reactant's own O, N, halogen, Si, B, Al or Zn species crowd only each other (but for O beside a halide or oxide precursor), and that all the rest crowd each other. In DFT's layers those groups do crowd each other. The assumption stands in for a real layer's defects and for reactions on top of it, so the groups' amounts can add up to more than a real face holds. One further run has a single group. Where a layer was calculated in two cells, and its lone fragment binds more strongly in the wider one than in the narrower, that gain is left out, as is any smaller repulsion."}, "checks_against_measurements": ["This model missed our pass mark against published processes (70% of each outcome right, and temperatures within 50 K, better than guessing their median and 75% in order). So did an earlier version, whose cases guided its changes. It ran at its own doses, on flat faces, and is fitted to no case, but wasn't built blind to any. Growth counted, self-limited or not, at any temperature that the paper tried, unless one foreign solid stayed favoured. The figures are rev-vdW-DF2's. Its new cases are too few for a pass. Of 6 processes that grew the metal, it grew it in 3, but all of those are just old cases with one more dose. In 6 that grew an oxide or a nitride, it grew no metal, but nothing else either. For 7 precursors, its temperatures of decomposition were a mean 219 K from the published ones (42% of the absolute temperature; +162 K with its sign), or 120 K (23%; +40 K) if their carbon can become graphite, against 85 K for guessing their median. Many of the published ones are only upper bounds, and one is disputed. On the old cases, which are no test of the changes, it grew the metal in 19 of the 24 that did (RPBE in 4, and rev-vdW-DF2 in 2 if every adsorbate crowds every other), and wrongly in 3 of the 11 that didn't. It was off by 78 K (16%; +58 K) in 18 lowest reported temperatures of growth, against 47 K for guessing, and by 267 K (50%; +255 K) in 8 of decomposition, or 126 K (24%; +37 K) with graphite, against 86 K. Temperatures outside 50 to 650 °C count as those ends, and without graphite 9 of the 15 precursors didn't decompose below 650 °C. Most of the processes that grew the metal burn the ligands of Ru, Rh or Ir, and none confirms the model's growth from a chloride, or of a silicide or an aluminide.", "The model also missed our pass mark on published processes for Co, Cu, Ni, Pt, W and four nitrides, with no silicide or aluminide among them. They were listed beforehand, but the model was then changed after runs on closely related cycles, and a few weren't calculated. In rev-vdW-DF2 it grew the metal in 13 of 15 that did (7 if every adsorbate crowds every other, and 4 in RPBE), though two of those were only a Cu precursor's own decomposition. The count stayed at 13 until more of nitrogen's steps were added, which made it 14, but that came after these results had been seen, so the gain is no test. It grew the metal in just 2 of 12 more that had been set aside as poorer tests. It grew a conducting nitride in 2 of 10 that did, and only from 450 °C. Of 28 that gave an oxide, another nitride or nothing, it wrongly grew the conductor in 11 (4 with that crowding), and nothing in 14. With O₂ or O₃ as the only co-reactant, all 12 processes of Co, Cu, Ni and W really gave oxides, but it gave the metal in 7. It was off by a mean 122 K (23% of the absolute temperature; +89 K with its sign) in 11 lowest reported temperatures of growth, most of all on the nitrides, against 79 K for guessing their median. In 11 temperatures of decomposition, many only bounds and none on Cu or Ni, it was off by 264 K (51%; +264 K), or 135 K (26%; +84 K) with graphite, against 66 K. Those figures count as 650 °C the 2 that didn't grow below that, and the 7 that didn't decompose (1 with graphite).", "Against the tabulated enthalpies of 26 whole reactions of 12 precursors (halides, carbonyls and RuO₄), for each molecule of precursor, the mean absolute error was 1.57 eV (47% of the mean size) in rev-vdW-DF2, 1.59 (47%) in r²SCAN+rVV10, 1.94 (57%) in optB88-vdW and 1.76 (52%) in RPBE. Every one was too far uphill in every method, so the methods' spread doesn't show this error. VASP repeated three of them in all but RPBE, and was a further 0.05 to 0.36 eV uphill (2% to 13% of the error). In rev-vdW-DF2, 93 differences between them of over 0.3 eV (5.1 on average) were 15% off, and 95% had the right sign. So rev-vdW-DF2 missed our pass mark (0.5 eV and 15%). For 3 that burn two precursors' ligands, the mean absolute error was 5.53 eV (8.9% of the mean size) in rev-vdW-DF2, 4.46 (7.1%) in r²SCAN+rVV10, 5.67 (9.1%) in optB88-vdW and 4.88 (7.8%) in RPBE. So rev-vdW-DF2 missed our pass mark (the same).", "Against 15 barriers of small molecules on Ru, Rh, Ir and NiAl, derived from measurements (three are those of functionals that match molecular beams, one of them RPBE), the mean absolute error was 0.41 eV (46% of the mean size) in rev-vdW-DF2, 0.50 (55%) in r²SCAN+rVV10, 0.35 (39%) in optB88-vdW and 0.16 (18%) in RPBE. On average rev-vdW-DF2 put the 7 from the gas 0.56 eV (77%) too low, the 5 splittings on the surface 0.29 eV (31%) too low and the 3 recombinations 0.28 eV (22%) too high. In rev-vdW-DF2, 29 differences between them of over 0.2 eV (0.87 on average) were 58% off, and 86% had the right sign. So rev-vdW-DF2 missed our pass mark (0.2 eV and 25%, with differences under 50% off and 85% right in sign). RPBE met it. Trends between faces are barely tested. No measured case had a halogen, a precursor or a large ligand, or was on Mo or a silicide.", "Against 9 binding energies of H, O and small molecules on Ru, Rh and Ir, derived from measurements, the mean absolute error was 0.33 eV (29% of the mean size) in rev-vdW-DF2, 0.49 (43%) in r²SCAN+rVV10, 0.33 (29%) in optB88-vdW and 0.29 (25%) in RPBE. In rev-vdW-DF2, all of them were too strong. RPBE's error is mostly that of NH₃ and two alkanes, which it binds too weakly or not at all. In rev-vdW-DF2, 7 differences between them of over 0.2 eV (0.61 on average) were 25% off, and 100% had the right sign. So rev-vdW-DF2 missed our pass mark (0.2 eV and 25%, with differences under 50% off and 85% right in sign). Trends between faces are barely tested. No measured case had a halogen, a precursor or a large ligand, or was on Mo or a compound."], "this_network": {"fragments": 51, "steps": {"with a saddle": 73, "with no saddle on their lowest proposed path": 2, "with an estimated top": 1, "left out for want of a value": 1}, "layers": 11, "left_out": ["CH3OH* → CH3* + OH*"]}, "how_steps_are_given": "Each functional's list is the reaction energy and the barrier (electronic, in eV), and log10 of the rate constant per second at 200, 300 and 400 °C. All are for the bare face, and count from reactants that lie apart, so crowding changes them. A rate is the constant times each reactant's coverage, and a landing's is for one site at its dose's pressure. The bonds and the prefactor are rev-vdW-DF2's, and the prefactor goes with the electronic barrier at 300 °C. The lists of fastest steps rank only scissions, chosen transfers and desorption, and not additions or most other reverse steps, which may be faster.", "cycle": {"simulation": "rev-vdW-DF2's at 425 °C", "outcome": "self-limited growth, with solid C favoured", "its last cycle's balance for each Pt atom, to two figures, without traces but with side reactions, which an endless supply of gas can make huge": "Pt(acac)2(g) + 3400 CH3OH(g) → Pt(s) + 0.06 C2H4(g) + 80 HCHO(g) + 2.9 C2H2(g) + 3300 CO(g) + 6700 H2(g)", "route": "One closed route along that cycle's net flows, for one unit of Pt. Others run beside it, so its net reaction needn't be the balance. On balance this route takes up no CH3OH.", "net": {"reaction": "Pt(acac)2(g) → Pt(s) + 3 C2H2(g) + 4 CO(g) + 4 H2(g)", "electronic energy, and free energy at 200, 300 and 400 °C with each gas at 1 bar, in eV": {"rev-vdW-DF2": [12.26, 3.79, 2.31, 0.83], "r²SCAN+rVV10": [13.27, 4.79, 3.31, 1.84], "optB88-vdW": [11.91, 3.43, 1.95, 0.48], "RPBE": [10.72, 2.24, 0.77, -0.71]}, "agreement": "The functionals agree on the sign at 300 °C, where they differ by up to 2.54 eV, or 122% of its mean size.", "by_other_methods": {"about": "Enthalpy at 298 K, partly from measurement. The gases and the solid's free atoms are in each method, in Gaussians, with rev-vdW-DF2's vibrations. The atoms condense by their elements' measured enthalpies of sublimation (CRC Handbook, 2000), and a compound forms from its elements in rev-vdW-DF2. It has no spin–orbit coupling, whose lowering of a heavy atom would put deposition further downhill. No rate or simulation uses it. Against the tabulated enthalpies of 12 reductions of gaseous halides and oxides by H₂, the mean absolute error was 0.46 eV (20% of the mean size) in ωB97M-V, 0.55 (23%) in ωB97M(2) and 0.35 (15%) in CCSD(T). So ωB97M-V missed our pass mark (0.5 eV and 15%). On the 26 reactions by which the slabs' methods were checked, the mean absolute error was 0.72 eV (21% of the mean size) in ωB97M-V, 0.85 (25%) in ωB97M(2) and 0.32 (9.4%) in CCSD(T). On the 3 that burn ligands, the mean absolute error was 1.68 eV (2.7% of the mean size) in ωB97M-V, 1.68 (2.7%) in ωB97M(2) and 0.32 (2.1%) in CCSD(T) (on the 1 that gave a value). No scored case had Rh or Ir.", "enthalpy_at_25_°C_eV": {"CCSD(T)": 8.67, "ωB97M-V": 9.09, "ωB97M(2)": 9.26}}}, "doses": [{"dose": "Pt(acac)2", "sum": "Pt(acac)2(g) → Pt(s) + 3 C2H2(g) + 4 CO(g) + 4 H2(g)", "steps": [{"step": "Pt(acac)2(g) → Pt(acac)2*", "rev-vdW-DF2": [-2.47, 0.0, 3.6, 3.6, 3.5], "r²SCAN+rVV10": [-3.2, 0.0, 3.6, 3.6, 3.5], "optB88-vdW": [-2.62, 0.0, 3.6, 3.6, 3.5], "RPBE": [0.64, 0.64, -11.1, -9.8, -8.8]}, {"step": "Pt(acac)2* → Pt(acac)* + acac*", "note": "Its top is the highest of several saddles.", "rev-vdW-DF2": [0.47, 1.03, 4.3, 6.1, 7.5], "r²SCAN+rVV10": [0.54, 1.06, 3.9, 5.8, 7.2], "optB88-vdW": [0.58, 1.06, 4.0, 5.9, 7.3], "RPBE": [-0.31, 0.65, 8.4, 9.5, 10.3], "bonds_at_the_saddle": "Pt–O 3.32 Å", "log10_prefactor": 15.2}, {"step": "Pt(acac)* → Pt* + acac*", "rev-vdW-DF2": [0.57, 0.83, 4.2, 5.7, 6.7], "r²SCAN+rVV10": [0.36, 0.67, 5.9, 7.1, 7.9], "optB88-vdW": [0.7, 0.85, 3.9, 5.5, 6.5], "RPBE": [1.42, 1.49, -3.0, -0.4, 1.5], "bonds_at_the_saddle": "Pt–O 3.33 Å", "log10_prefactor": 12.9}, {"step": "acac* → CH3C(O)CHC(CH2)O* + H*", "times": "2", "rev-vdW-DF2": [-0.26, 0.74, 6.9, 8.1, 8.9], "r²SCAN+rVV10": [-0.45, 0.66, 7.8, 8.8, 9.5], "optB88-vdW": [-0.17, 0.82, 6.1, 7.4, 8.3], "RPBE": [-0.11, 0.92, 5.0, 6.5, 7.5], "bonds_at_the_saddle": "C–H 1.43 Å", "log10_prefactor": 14.5}, {"step": "CH3C(O)CHC(CH2)O* → CH2C(O)CHC(CH2)O* + H*", "times": "2", "rev-vdW-DF2": [-0.08, 0.82, 5.0, 6.2, 7.1], "r²SCAN+rVV10": [-0.27, 0.74, 5.9, 7.0, 7.8], "optB88-vdW": [0.04, 0.94, 3.7, 5.2, 6.2], "RPBE": [0.34, 1.2, 0.9, 2.9, 4.3], "bonds_at_the_saddle": "C–H 1.45 Å", "log10_prefactor": 13.4}, {"step": "CH2C(O)CHC(CH2)O* → CH2C(O)CHC(CH)O* + H*", "times": "2", "rev-vdW-DF2": [0.14, 0.85, 5.7, 7.0, 8.0], "r²SCAN+rVV10": [0.17, 0.95, 4.7, 6.2, 7.4], "optB88-vdW": [0.23, 0.93, 4.9, 6.4, 7.5], "RPBE": [-0.01, 0.68, 7.5, 8.6, 9.4], "bonds_at_the_saddle": "C–H 1.53 Å", "log10_prefactor": 14.6}, {"step": "CH2C(O)CHC(CH)O* → CH2C(O)CHCO* + CH*", "times": "2", "rev-vdW-DF2": [-0.7, 0.82, 5.0, 6.4, 7.4], "r²SCAN+rVV10": [-0.83, 0.81, 5.1, 6.5, 7.5], "optB88-vdW": [-0.67, 0.91, 4.1, 5.6, 6.8], "RPBE": [-0.7, 0.93, 3.8, 5.4, 6.5], "bonds_at_the_saddle": "C–C 1.84 Å", "log10_prefactor": 13.6}, {"step": "CH2C(O)CHCO* → CH2C(CH)O* + CO*", "times": "2", "rev-vdW-DF2": [-0.48, 0.91, 5.0, 6.7, 7.9], "r²SCAN+rVV10": [-0.47, 1.04, 3.7, 5.6, 6.9], "optB88-vdW": [-0.45, 0.88, 5.4, 7.0, 8.1], "RPBE": [-0.73, 0.64, 7.9, 9.1, 9.9], "bonds_at_the_saddle": "C–C 2.17 Å", "log10_prefactor": 14.7}, {"step": "CH2C(CH)O* → CH2C(C)O* + H*", "times": "2", "rev-vdW-DF2": [-0.04, 0.49, 9.2, 9.9, 10.4], "r²SCAN+rVV10": [-0.17, 0.42, 10.0, 10.6, 11.0], "optB88-vdW": [0.06, 0.59, 8.1, 9.0, 9.6], "RPBE": [0.03, 0.58, 8.2, 9.1, 9.7], "bonds_at_the_saddle": "C–H 1.48 Å", "log10_prefactor": 14.2}, {"step": "CH2C(C)O* → CH2CO* + C*", "times": "2", "rev-vdW-DF2": [-0.34, 0.68, 6.0, 7.3, 8.1], "r²SCAN+rVV10": [-0.52, 0.62, 6.6, 7.7, 8.5], "optB88-vdW": [-0.31, 0.73, 5.4, 6.7, 7.7], "RPBE": [-0.22, 0.82, 4.5, 6.0, 7.1], "bonds_at_the_saddle": "C–C 1.99 Å", "log10_prefactor": 13.2}, {"step": "CH2CO* → CHCO* + H*", "times": "2", "rev-vdW-DF2": [-0.06, 0.71, 6.5, 7.6, 8.4], "r²SCAN+rVV10": [-0.18, 0.64, 7.2, 8.2, 8.9], "optB88-vdW": [0.07, 0.83, 5.2, 6.5, 7.5], "RPBE": [0.08, 0.85, 5.0, 6.4, 7.4], "bonds_at_the_saddle": "C–H 1.49 Å", "log10_prefactor": 13.8}, {"step": "CHCO* → CO* + CH*", "times": "2", "rev-vdW-DF2": [-1.0, 0.75, 6.0, 7.4, 8.3], "r²SCAN+rVV10": [-1.16, 0.69, 6.7, 7.9, 8.8], "optB88-vdW": [-0.95, 0.79, 5.6, 7.0, 8.0], "RPBE": [-0.95, 0.76, 5.9, 7.3, 8.2], "bonds_at_the_saddle": "C–C 1.87 Å", "log10_prefactor": 13.9}, {"step": "CO* → CO(g)", "times": "4", "rev-vdW-DF2": [1.92, 1.92, -3.7, -0.2, 2.2], "r²SCAN+rVV10": [2.15, 2.15, -6.1, -2.2, 0.5], "optB88-vdW": [1.82, 1.82, -2.6, 0.7, 2.9], "RPBE": [1.41, 1.41, 1.8, 4.3, 6.0], "log10_prefactor": 16.7}, {"step": "CH* → C* + H*", "rev-vdW-DF2": [0.46, 1.2, 1.6, 3.6, 5.1], "r²SCAN+rVV10": [0.29, 1.1, 2.6, 4.5, 5.8], "optB88-vdW": [0.55, 1.3, 0.5, 2.8, 4.4], "RPBE": [0.61, 1.36, -0.1, 2.2, 3.9], "bonds_at_the_saddle": "C–H 1.54 Å", "log10_prefactor": 14.2}, {"step": "CH* + C* → CHC*", "times": "3", "rev-vdW-DF2": [0.85, 1.52, -3.2, -0.4, 1.6], "r²SCAN+rVV10": [1.0, 1.57, -3.8, -0.9, 1.2], "optB88-vdW": [0.84, 1.59, -4.0, -1.1, 1.0], "RPBE": [0.84, 1.65, -4.6, -1.5, 0.6], "bonds_at_the_saddle": "C–C 1.52 Å", "log10_prefactor": 13.0}, {"step": "CHC* + H* → C2H2*", "times": "3", "rev-vdW-DF2": [-0.66, 0.64, 5.6, 6.9, 7.7], "r²SCAN+rVV10": [-0.5, 0.74, 4.6, 6.0, 7.0], "optB88-vdW": [-0.78, 0.61, 5.9, 7.1, 8.0], "RPBE": [-0.79, 0.6, 6.1, 7.2, 8.0], "bonds_at_the_saddle": "C–H 1.58 Å", "log10_prefactor": 12.5}, {"step": "C2H2* → C2H2(g)", "times": "3", "rev-vdW-DF2": [2.7, 2.7, -10.9, -6.0, -2.6], "r²SCAN+rVV10": [3.07, 3.07, -14.9, -9.3, -5.4], "optB88-vdW": [2.54, 2.54, -9.2, -4.6, -1.4], "RPBE": [1.91, 1.91, -2.5, 0.9, 3.3], "log10_prefactor": 17.7}, {"step": "2 H* → H2*, with no saddle by assumption", "times": "4", "note": "Many starts of H2* fell apart as they relaxed on the learned potential PET-MAD, so the simulation lets it split and rejoin with no saddle, beside any path that has one. DFT didn't test that.", "reaction_energy_eV": {"rev-vdW-DF2": 0.86, "r²SCAN+rVV10": 1.13, "optB88-vdW": 0.69, "RPBE": 0.65}}, {"step": "H2* → H2(g)", "times": "4", "rev-vdW-DF2": [0.06, 0.06, 11.6, 11.6, 11.5], "r²SCAN+rVV10": [0.08, 0.08, 11.4, 11.4, 11.3], "optB88-vdW": [0.07, 0.07, 11.5, 11.5, 11.4], "RPBE": [-0.04, 0.0, 12.7, 12.4, 12.3], "log10_prefactor": 12.1}, {"step": "Pt* → Pt(s)", "reaction_energy_eV": {"rev-vdW-DF2": -1.16, "r²SCAN+rVV10": -1.13, "optB88-vdW": -1.11, "RPBE": -1.03}}]}]}, "competing_reactions": {"fastest_steps_of_each_reactant_and_ligand": {"Pt(acac)2*": [{"step": "Pt(acac)2* → Pt(CH3C(O)CHC(CH2)O)(acac)* + H*", "rev-vdW-DF2": [-0.35, 0.69, 6.0, 7.0, 7.7], "r²SCAN+rVV10": [-0.57, 0.59, 7.0, 7.9, 8.5], "optB88-vdW": [-0.18, 0.86, 4.1, 5.5, 6.5], "RPBE": [0.06, 1.07, 1.9, 3.7, 4.9], "bonds_at_the_saddle": "C–H 1.46 Å", "log10_prefactor": 13.1}, {"step": "Pt(acac)2* → Pt(acac)* + acac*", "values": "as above"}, {"step": "Pt(acac)2* + H* → Pt(acac)* + Hacac*", "note": "Its top is the highest of several saddles.", "rev-vdW-DF2": [0.18, -1.5, 0.9, 2.6], "r²SCAN+rVV10": [0.35, 1.47, -2.9, -0.3, 1.6], "optB88-vdW": [0.24, 1.39, -2.1, 0.4, 2.2], "RPBE": [-0.61, 1.58, -4.1, -1.2, 0.8], "bonds_at_the_saddle": "Pt–O 2.02 Å, O–H 1.28 Å", "log10_prefactor": 12.7}, {"step": "Pt(acac)2* → Pt(acac)2(g)", "rev-vdW-DF2": [2.47, 2.47, -5.4, -0.9, 2.2], "r²SCAN+rVV10": [3.2, 3.2, -13.3, -7.4, -3.3], "optB88-vdW": [2.62, 2.62, -7.1, -2.2, 1.1], "RPBE": [-0.64, 0.0, 13.0, 13.1, 13.1], "log10_prefactor": 20.8}], "CH3OH*": [{"step": "CH3OH* → CH3OH(g)", "rev-vdW-DF2": [0.57, 0.57, 10.5, 11.4, 11.9], "r²SCAN+rVV10": [0.74, 0.74, 8.7, 9.9, 10.7], "optB88-vdW": [0.61, 0.61, 10.1, 11.1, 11.7], "RPBE": [-0.06, 0.0, 13.0, 13.1, 13.1], "log10_prefactor": 16.4}, {"step": "acac* + CH3OH* → Hacac* + CH3O*", "rev-vdW-DF2": [0.2, 0.2, 9.8, 10.2, 10.5], "r²SCAN+rVV10": [0.09, 0.24, 10.7, 10.9, 11.0], "optB88-vdW": [0.26, 0.26, 9.2, 9.7, 10.0], "RPBE": [0.55, 0.55, 6.1, 7.1, 7.8], "bonds_at_the_saddle": "O–H 1.22 Å, O–H 1.22 Å", "log10_prefactor": 12.0}, {"step": "CH3OH* → CH2OH* + H*", "rev-vdW-DF2": [-0.27, 0.64, 7.4, 8.4, 9.0], "r²SCAN+rVV10": [-0.37, 0.63, 7.5, 8.4, 9.1], "optB88-vdW": [-0.17, 0.73, 6.4, 7.5, 8.3], "RPBE": [-0.14, 0.71, 6.6, 7.7, 8.4], "bonds_at_the_saddle": "C–H 1.53 Å", "log10_prefactor": 13.9}], "acac*": [{"step": "acac* + CH3OH* → Hacac* + CH3O*", "values": "as above"}, {"step": "acac* → CH3C(O)CHC(CH2)O* + H*", "values": "as above"}]}, "the_precursor_alone": {"about": "One dose and purge of the precursor on the clean face at 400 °C, in rev-vdW-DF2's simulation.", "gases_given_off_less_taken_up_per_nm2": {"H2(g)": 4.8, "CO(g)": 3.0, "Pt(acac)2(g)": -0.98, "Hacac(g)": 0.47, "C2H2(g)": 0.12}, "left_on_each_nm2": {"C*": 3.9, "C2*": 0.11}, "one_of_its_routes": "Pt(acac)2(g) → Pt(s) + 7/4 Hacac(g) + 1/2 CO(g) + 3/4 C*", "steps": [{"step": "Pt(acac)2(g) → Pt(acac)2*", "values": "as above"}, {"step": "Pt(acac)2* → Pt(CH3C(O)CHC(CH2)O)(acac)* + H*", "times": "1/4", "values": "as above"}, {"step": "Pt(CH3C(O)CHC(CH2)O)(acac)* → Pt(acac)* + CH3C(O)CHC(CH2)O*", "times": "1/4", "note": "Its top is the highest of several saddles.", "rev-vdW-DF2": [0.57, 1.1, 4.0, 6.0, 7.4], "r²SCAN+rVV10": [0.66, 1.15, 3.4, 5.5, 7.0], "optB88-vdW": [0.58, 1.09, 4.1, 6.1, 7.5], "RPBE": [-0.47, 0.61, 9.2, 10.3, 11.1], "bonds_at_the_saddle": "Pt–O 3.10 Å", "log10_prefactor": 15.7}, {"step": "Pt(acac)2* → Pt(acac)* + acac*", "times": "3/4", "values": "as above"}, {"step": "Pt(acac)* → Pt* + acac*", "values": "as above"}, {"step": "CH3C(O)CHC(CH2)O* → CH2C(O)CHC(CH2)O* + H*", "times": "1/4", "values": "as above"}, {"step": "CH2C(O)CHC(CH2)O* → CH2C(O)CHC(CH)O* + H*", "times": "1/4", "values": "as above"}, {"step": "CH2C(O)CHC(CH)O* → CH2C(O)CHCO* + CH*", "times": "1/4", "values": "as above"}, {"step": "CH2C(O)CHCO* → CH2C(CH)O* + CO*", "times": "1/4", "values": "as above"}, {"step": "CH2C(CH)O* → CH2C(C)O* + H*", "times": "1/4", "values": "as above"}, {"step": "CH2C(C)O* → CH2CO* + C*", "times": "1/4", "values": "as above"}, {"step": "CH2CO* → CHCO* + H*", "times": "1/4", "values": "as above"}, {"step": "CHCO* → CO* + CH*", "times": "1/4", "values": "as above"}, {"step": "CO* → CO(g)", "times": "1/2", "values": "as above"}, {"step": "CH* → C* + H*", "times": "1/2", "values": "as above"}, {"step": "acac* + H* → Hacac*", "times": "7/4", "rev-vdW-DF2": [-0.29, 0.36, 10.2, 10.9, 11.4], "r²SCAN+rVV10": [-0.18, 0.54, 8.2, 9.3, 10.0], "optB88-vdW": [-0.33, 0.27, 11.2, 11.7, 12.0], "RPBE": [-0.3, 0.14, 12.5, 12.8, 13.0], "bonds_at_the_saddle": "O–H 1.31 Å", "log10_prefactor": 14.0}, {"step": "Hacac* → Hacac(g)", "times": "7/4", "rev-vdW-DF2": [1.22, 1.22, 6.8, 8.9, 10.4], "r²SCAN+rVV10": [1.67, 1.67, 2.0, 5.0, 7.0], "optB88-vdW": [1.22, 1.22, 6.8, 8.9, 10.4], "RPBE": [-0.52, 0.0, 13.0, 13.1, 13.1], "log10_prefactor": 19.6}, {"step": "Pt* → Pt(s)", "values": "as above"}]}, "by_thermodynamics": {"about": "Each reactant's most favourable overall reaction by itself or with the film, whatever its rate, among the calculated solids and this network's gases, by rev-vdW-DF2's free energy at 300 °C.", "Pt(acac)2": {"reaction": "Pt(acac)2(g) → Pt(s) + 9/2 C(s) + 2 CO2(g) + 7/2 CH4(g)", "electronic energy, and free energy at 200, 300 and 400 °C with each gas at 1 bar, in eV": {"rev-vdW-DF2": [-3.86, -6.95, -7.52, -8.09], "r²SCAN+rVV10": [-3.88, -6.97, -7.55, -8.11], "optB88-vdW": [-3.83, -6.92, -7.5, -8.06], "RPBE": [-3.96, -7.05, -7.63, -8.19]}, "agreement": "The functionals agree on the sign at 300 °C, where they differ by up to 0.13 eV, or 2% of its mean size."}, "CH3OH": {"reaction": "CH3OH(g) → 1/4 CO2(g) + 3/4 CH4(g) + 1/2 H2O(g)", "electronic energy, and free energy at 200, 300 and 400 °C with each gas at 1 bar, in eV": {"rev-vdW-DF2": [-0.68, -0.99, -1.04, -1.09], "r²SCAN+rVV10": [-0.7, -1.01, -1.06, -1.11], "optB88-vdW": [-0.68, -0.99, -1.04, -1.1], "RPBE": [-0.78, -1.09, -1.15, -1.2]}, "agreement": "The functionals agree on the sign at 300 °C, where they differ by up to 0.11 eV, or 10% of its mean size."}}, "decomposition_in_the_gas": {"method": "Single points in Gaussian bases in our DFT code, on PBE0-D3(BJ) structures, for the single steps that a search with the learned potential OrbMol-v2 found likeliest. Saddles have transition-state theory's rates, and bonds that break without one a ceiling, from rejoining at every collision. The rates are for 10 Pa of the vapour in 100 Pa of N2, and are forward ones alone, so less is lost where the products rejoin. Surfaces, chains and routes of several steps aren't counted, and can be far faster. Against 5 measured rates of silanes' and aluminium alkyls' eliminations at high pressure, the rates were off by a mean factor of 18.1 in ωB97M-V, 19.8 in PBE0-D3(BJ) and 86.0 in r²SCAN-D4. As free-energy barriers, in ωB97M-V, 8 differences between them of over 0.2 eV (0.68 on average) were 29% off, and 100% had the right sign. So ωB97M-V missed our pass mark (tenfold, with differences under 50% off and 85% right in sign). No transition metal's rate was checked, nor the slowing at low pressure. These rates aren't in the simulation.", "Pt(acac)2": {"fastest_at_400_°C": "Pt(acac)2 → Pt(acac)(CH3) + CH3C(O)CHCO", "log10 of a ceiling on the calculated channels' forward rate per second at 200, 300 and 400 °C": {"ωB97M-V": [-11.1, -5.2, -1.1], "PBE0-D3(BJ)": [-12.0, -6.0, -1.7], "r²SCAN-D4": [-11.6, -5.7, -1.6], "ωB97M(2)": [-12.4, -6.3, -2.0], "CCSD(T)": [-11.7, -5.7, -1.5]}}, "CH3OH": {"fastest_at_400_°C": "CH3OH → CH3 + OH", "log10 of a ceiling on the calculated channels' forward rate per second at 200, 300 and 400 °C": {"ωB97M-V": [-27.2, -20.1, -15.0], "PBE0-D3(BJ)": [-26.3, -19.3, -14.4], "r²SCAN-D4": [-24.5, -17.9, -13.2], "ωB97M(2)": [-27.5, -20.3, -15.2], "CCSD(T)": [-26.8, -19.7, -14.8]}}}}, "simulated_growth": {"about": "Simulated every 25 °C. Growth is the metal's atoms a nm² in the last cycle, and counts from 0.15. It's unlimited, as in chemical vapour deposition, if it's over 30 or if a dose of the precursor by itself still deposits over a quarter as much after 200 to 1,900 s of it, on the shared steps, which lack any traps or routes that this cycle's add. That deposit may then still be changing, by tenfold or more. What one reactant deposits otherwise is named at about that share, and etching is a net loss of the metal. Such rates assume an endless supply of gas. Self-limited growth needn't be saturated, since the cycle may clear the residues that stop a reactant by itself. A window is where growth is self-limited, the metal's share of the deposit is within 9 at.% of the film's, the precursor doesn't go on depositing with its residues, and no foreign solid is named. One is named only if it's favoured at the end of every dose (in unlimited growth, of the precursor's), among the elements and the incomplete set of compounds, nearly all binary, that were calculated. The face also has to hold over one atom a nm² of each of its foreign elements, even if only in whole ligands, so a solid may be favoured within a window too. Of several, the one that gains most for each of its atoms is named, though another may be more stable. All four functionals put every checked deposition from a halide, a carbonyl or RuO4 too far uphill, by about half of its enthalpy's mean size, so a lack of growth, or etching, may be false even where they agree.", "doubt": "The precursor's carbon has no sink in the model's main runs, so any that stays shuts the face, and limits the growth by assumption. A lack of deposition by the precursor alone, or a window's upper end, is therefore no sign that it's stable. In the other limit, if its carbon can also become graphite with no barrier, which may be too easy, the precursor alone first goes on depositing at 175 °C in rev-vdW-DF2. Only bare C atoms and chains become graphite, so any other fragments can jam the face, and delay that by over 100 K. Growth counts as self-limited at 550 to 650 °C in r²SCAN+rVV10, though it's unlimited at a lower temperature. Only thresholds tell the two apart, so it may still rise in step with the dose.", "rev-vdW-DF2": {"outcomes": {"50 to 400 °C": "no growth of Pt, with solid C favoured", "425 to 650 °C": "self-limited growth, with solid C favoured"}, "°C": [100, 150, 200, 250, 300, 350, 400], "Pt in a cycle": [0, 0, 0, 0, 0.02, 0.042, 0.11], "Pt from the precursor alone, with no sink for its carbon": [0, 0, 0, 0, 0, 0.0062, 0.0076], "Pt from the precursor alone, if its residues can form solids, and its carbon graphite, with no barrier": [0, 0.097, 10, 140, 1400, 9400, 38000], "C left in broken ligands by its first dose": [14, 10, 8.2, 9.2, 8.1, 5.5, 4.2], "at_400_°C_where_the_cycles_give_no_growth": {"left_on_each_nm2": {"C*": 3.6}, "most_limiting_step": "C2H2* → C2H2(g), in the dose and purge of CH3OH. Its barrier on the bare face is 2.70 eV. Made ten times faster both ways, it raises the growth a few cycles later from 0.11 to 0.31, the most of 31 tried that pile up no residue. Over the last 20 of 200 more cycles the mean growth is 0.31 with that haste, and 0.11 without."}}, "r²SCAN+rVV10": {"outcomes": {"50 to 350 °C": "no growth of Pt, with solid C favoured", "375 to 525 °C": "unlimited growth, with solid C favoured", "550 to 650 °C": "self-limited growth, with solid C favoured"}, "°C": [100, 150, 200, 250, 300, 350, 400], "Pt in a cycle": [0, 0, 0, 0, 0.014, 0.11, 0.38], "Pt from the precursor alone, with no sink for its carbon": [0, 0, 0, 0, 0, 0.046, 0.16], "Pt from the precursor alone, if its residues can form solids, and its carbon graphite, with no barrier": [0, 0.28, 4.6, 66, 580, 3700, 17000], "C left in broken ligands by its first dose": [14, 14, 8.9, 11, 11, 9.6, 6.6], "at_350_°C_where_the_cycles_give_no_growth": {"left_on_each_nm2": {"CH2C*": 2.8, "C*": 1.2, "CHC*": 0.81, "CH*": 0.17}, "most_limiting_step": "C2H2* → C2H2(g), in the dose and purge of Pt(acac)2. Its barrier on the bare face is 3.07 eV. Made ten times faster both ways, it raises the growth a few cycles later from 0.11 to 0.49, the most of 30 tried that pile up no residue. Over the last 20 of 200 more cycles the mean growth is 0.49 with that haste, and 0.11 without."}}, "optB88-vdW": {"outcomes": {"50 to 300 °C": "no growth of Pt, with solid C favoured", "325 to 650 °C": "unlimited growth, with solid C favoured"}, "°C": [100, 150, 200, 250, 300, 350, 400], "Pt in a cycle": [0, 0, 0, 0.0057, 0.098, 0.8, 1.6], "Pt from the precursor alone, with no sink for its carbon": [0, 0.0085, 0, 0, 0.048, 0.55, 1.2], "Pt from the precursor alone, if its residues can form solids, and its carbon graphite, with no barrier": [0, 0.018, 0.24, 39, 320, 6200, 60000], "C left in broken ligands by its first dose": [15, 14, 8.6, 9.8, 9.4, 6.2, 4.0], "at_300_°C_where_the_cycles_give_no_growth": {"left_on_each_nm2": {"CH2C*": 3.9, "C*": 0.64, "CHC*": 0.18, "CH*": 0.14}, "most_limiting_step": "C2H2* → C2H2(g), in the dose and purge of Pt(acac)2. Its barrier on the bare face is 2.54 eV. Made ten times faster both ways, it raises the growth a few cycles later from 0.098 to 0.52, the most of 32 tried that pile up no residue. Over the last 20 of 200 more cycles the mean growth is 0.52 with that haste, and 0.098 without."}}, "RPBE": {"outcomes": {"50 to 650 °C": "no growth of Pt"}, "°C": [100, 150, 200, 250, 300, 350, 400], "Pt in a cycle": [0, 0, 0, 0, 0, 0, 0], "Pt from the precursor alone, with no sink for its carbon": [0, 0, 0, 0, 0, 0, 0], "Pt from the precursor alone, if its residues can form solids, and its carbon graphite, with no barrier": [0, 0, 0, 0, 0, 0, 0], "C left in broken ligands by its first dose": [0, 0, 0, 0, 0, 0, 0], "at_400_°C_where_the_cycles_give_no_growth": {"left_on_each_nm2": {}}}, "rev-vdW-DF2, if every adsorbate crowds every other": {"50 to 425 °C": "no growth of Pt, with solid C favoured", "450 to 650 °C": "self-limited growth, with solid C favoured"}}, "one_simulated_cycle": {"about": "Cycle 6 of rev-vdW-DF2's simulation at 425 °C, on each nm². Only the largest amounts are given.", "doses": [{"dose": "Pt(acac)2", "gases_given_off_less_taken_up": {"H2(g)": 1.0, "CO(g)": 0.61, "Pt(acac)2(g)": -0.15, "C2H2(g)": 0.06, "CH2CO(g)": 0.0053}, "left_after_its_purge": {"C*": 3.9, "C2*": 0.075}}, {"dose": "CH3OH", "gases_given_off_less_taken_up": {"H2(g)": 1000, "CH3OH(g)": -530, "CO(g)": 510, "HCHO(g)": 12, "C2H2(g)": 0.39, "C2H4(g)": 0.0094}, "left_after_its_purge": {"C*": 3.2}}]}, "simulated_window_up_to_400_°C": {"rev-vdW-DF2": "none", "r²SCAN+rVV10": "none", "optB88-vdW": "none", "RPBE": "none", "agreement": "No functional has one.", "rev-vdW-DF2, if every adsorbate crowds every other": "none", "rev-vdW-DF2, if the steps whose tops weren't found have no barrier": "none"}}